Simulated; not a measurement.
{"formula": "C18H18Cl2F4N2Pd", "space_group": "P-1", "property": "effective masses", "method": {"name": "r²SCAN+rVV10 without spin–orbit coupling or phonons, as the bare bands' conductivity masses, averaged over each edge's carriers at 300 K", "program": "The DFT code and BoltzTraP2 26.3.1"}, "notes": ["A carrier's mass is the harmonic mean over directions.", "The distance to the next band is the least at one k-point, among the states within 0.1 eV of the edge.", "A density-of-states mass gives the effective density of states at 300 K, and can lie under the conductivity mass where a band isn't parabolic.", "Values are capped at 50 mₑ. A heavier mass is only rough, and the interpolation's noise can make it far too light.", "Coordinates of k are in the reciprocal axes of the conventional cell.", "The remaining notes are on the crystal's structure and ground state.", "In a crystal of molecules, the gap in r²SCAN+rVV10 was typically 35 to 45% narrower than by G₀W₀ in our tests."], "caution": "The crystal's structure or ground state is in some doubt; see the notes after the results.", "structure": {"cell": {"a": 7.346, "b": 8.002, "c": 9.126, "alpha": 114.24, "beta": 104.17, "gamma": 95.25}, "sites": [["N", "2i", 0.1862, 0.8327, 0.0194], ["H", "2i", 0.1015, 0.4563, 0.8864], ["H", "2i", 0.1121, 0.0138, 0.2917], ["H", "2i", 0.2435, 0.8986, 0.3985], ["H", "2i", 0.2308, 0.3595, 0.4255], ["H", "2i", 0.3046, 0.9246, 0.8047], ["H", "2i", 0.3652, 0.092, 0.3892], ["H", "2i", 0.3773, 0.6114, 0.1926], ["H", "2i", 0.493, 0.6882, 0.0743], ["H", "2i", 0.449, 0.1772, 0.7026], ["Pd", "1a", 0, 0, 0], ["C", "2i", 0.1495, 0.5122, 0.8092], ["C", "2i", 0.1612, 0.3925, 0.6529], ["C", "2i", 0.2025, 0.7047, 0.8627], ["C", "2i", 0.2465, 0.9686, 0.3186], ["C", "2i", 0.2248, 0.4536, 0.549], ["C", "2i", 0.2832, 0.8418, 0.1617], ["C", "2i", 0.2639, 0.7747, 0.7621], ["C", "2i", 0.2755, 0.646, 0.6095], ["C", "2i", 0.4352, 0.7344, 0.1801], ["Cl", "2i", 0.2539, 0.2513, 0.0941], ["F", "2i", 0.1059, 0.2063, 0.599], ["F", "2i", 0.3392, 0.7107, 0.5117]], "relaxed_in": "r²SCAN+rVV10", "starting_structure": "a measured one from the Crystallography Open Database"}, "values": {"electron_mass_mₑ": 14, "electron_masses_by_direction_mₑ": {"at 6° from [011]": 7.4, "at 11° from [11−1]": 22, "at 21° from the normal to the bc plane": 31}, "electron_density_of_states_mass_mₑ": 11, "effective_density_of_conduction_states_at_300_K_per_cm3": 8.9e+20, "conduction_bottom_at": "zone-boundary point k = (0, 0, 0.5)", "distance_to_the_next_conduction_band_eV": 0.56, "hole_mass_mₑ": 47, "hole_masses_by_direction_mₑ": {"at 11° from [110]": 20, "at 7° from [1−10]": "over 50", "at 3° from the normal to the ab plane": "over 50"}, "hole_density_of_states_mass_mₑ": 21, "effective_density_of_valence_states_at_300_K_per_cm3": 2.4e+21, "valence_top_at": "zone-boundary point k = (0.5, −0.5, 0)", "distance_to_the_next_valence_band_eV": 0.01}, "ground_state": {"method": "r²SCAN+rVV10", "program": "dft", "energy_above_hull_meV_per_atom": 235, "magnetic_order": "none"}, "notes_on_the_results": {"notes": ["The valence band comes within 0.02 eV of its top at the zone-boundary point k = (0, 0, 0.5) too.", "Holes, whose edge lies at the zone-boundary point k = (0.5, −0.5, 0): 20.5 mₑ at 11° from [110], 88 at 7° from [1−10] and 320 at 3° from the normal to the ab plane, with a harmonic mean of 47.4. Their band comes within 0.02 eV of that edge at the zone-boundary point k = (0, 0, 0.5), where the gap counts as direct. Their density-of-states mass, with all bands and valleys, is 20.7 mₑ. At the edge's own wavevector, the next band lies 0.16 eV lower. Among the states within 0.1 eV of the edge, that vertical distance falls to about 0.01 eV.", "The remaining notes are on the crystal's structure and ground state.", "The crystal's relaxation moved far from the starting structure.", "Its volume ends 8% smaller than in the measured structure from which it began. The calculation leaves out thermal and zero-point expansion."], "on_the_method": {"known_error": "We have no test on crystals of molecules or on bands as narrow as its electrons' and holes', whose masses depend strongly on the functional, and whose real carriers often hop as small polarons."}}, "run_times": {"this_property": ["r²SCAN+rVV10 single point with band energies, 5 runs (45 atoms, 3×3×3 k-mesh): from 7 s (bands at 1 k-point) to 40 s (bands at 320 k-points) on 16 vCPUs (Intel Xeon), summing to 2.2 min.", "BoltzTraP2, band interpolation and Boltzmann transport (45 atoms, 4 bands, 327 irreducible k-points): 3 s on 4 vCPUs (Intel Xeon).", "Together these used 35 vCPU-minutes."]}}